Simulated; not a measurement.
{"formula": "Ba2CeCdS5", "space_group": "Cmc2_1", "property": "spin–orbit splittings at the band edges", "method": {"name": "r²SCAN with spin–orbit coupling", "program": "dft", "known_error": "In our tests on 11 semiconductors with no atom heavier than tellurium, r²SCAN's split-off energies were typically 5% under the measured ones (in Carrier and Wei, arXiv:cond-mat/0403409), while its gaps are usually too narrow, and its spin splittings have had only one test against measurement (Sakano et al., arXiv:1205.3005)."}, "notes": ["The bands, and so the gap, were made self-consistent with spin–orbit coupling, with no atom moved.", "Coordinates of k are in the reciprocal axes of the conventional cell.", "The remaining notes are on the crystal's structure and ground state.", "r²SCAN leaves the 4f electron of trivalent Ce at the Fermi level, which can make an insulator a metal. A partly filled 4f shell has several states in r²SCAN, and a calculation can end in one that is up to 0.1 eV per atom above the lowest."], "caution": "The crystal's structure or ground state is in some doubt; see the notes after the results.", "values": {"r²SCAN_gap_without_the_coupling_eV": 1.04, "r²SCAN_gap_with_the_coupling_eV": 0.91, "valence_top_at": "Γ", "conduction_bottom_at": "near k = (0.5, 0, 0.17)", "valence_spin_splitting_meV": 0, "valence_spin_splitting_coefficient_α_eV_Å": "under 0.05", "conduction_spin_splitting_meV": 2, "conduction_spin_splitting_coefficient_α_eV_Å": "under 0.05"}, "structure": {"cell": {"a": 4.214, "b": 17.79, "c": 12.829}, "sites": [["Ba", "4a", 0, 0.1086, 0], ["Ba", "4a", 0, 0.1278, 0.3772], ["Ce", "4a", 0, 0.2086, 0.6738], ["Cd", "4a", 0, 0.4596, 0.2336], ["S", "4a", 0, 0.0568, 0.6294], ["S", "4a", 0, 0.2866, 0.0357], ["S", "4a", 0, 0.3082, 0.3135], ["S", "4a", 0, 0.3575, 0.6849], ["S", "4a", 0, 0.4959, 0.914]], "relaxed_in": "r²SCAN+rVV10", "starting_structure": "a calculated one from the Alexandria database"}, "ground_state": {"method": "r²SCAN+rVV10", "program": "dft", "energy_above_hull_meV_per_atom": 6, "magnetic_order": "none"}, "notes_on_the_results": {"notes": ["Without the coupling, neither edge is a threefold level that lies clear of the other bands, so no split-off energy is given.", "Spins at the valence edge: the band's two branches lie within 1 meV of each other. Near Γ they have no splitting that is linear in k, or one with a coefficient under 0.05 eV Å. The fit gives about 0.026, which is too small to be resolved here.", "Spins at the conduction edge: the band's two branches lie 1.9 meV apart. The edge lies 0.195 Å⁻¹ from the zone-boundary point k = (0.5, 0.5, 0), where time reversal makes them meet, and under 1 meV lower than the band there. Near that point they have no splitting that is linear in k, or one with a coefficient under 0.05 eV Å. The fit gives about 0.025, which is too small to be resolved here.", "The remaining notes are on the crystal's structure and ground state.", "At its size, the gap in r²SCAN+rVV10 is typically 20 to 40% too narrow, by our tests, and can be under half the real one.", "Its Ce comes out tetravalent, with no moment, which is doubtful in a compound without N, O, F or Cl: in our tests Ce was trivalent in all 30 such compounds that had a gap and a measured structure, though most of their formulas ask for that. So the real crystal, if it exists, may have moments on Ce, and then a narrower gap or none, whatever the method's usual error."]}, "run_times": {"this_property": ["r²SCAN single point, 2 runs (18 atoms): 33 s (24 k-points) and 75 s (96 k-points) on 4 vCPUs (Intel Xeon).", "r²SCAN single point with band energies (18 atoms, 24 k-points, bands at 48 k-points): 20 s on 16 vCPUs (Intel Xeon).", "r²SCAN single point with band energies (18 atoms, 24 k-points, bands at 18 k-points): 52 s on 4 vCPUs (Intel Xeon).", "r²SCAN+SOC single point with band energies (18 atoms, 24 k-points, with a search for the band edges over many further k-points): 2.2 min on 16 vCPUs (Intel Xeon).", "Together these used 51 vCPU-minutes."]}}